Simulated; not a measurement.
{"step": "Rh(EtCp)(cod)* → Rh(cyclo[C(CHCH3)CHCHCHCH])(cod)* + H*", "covered_by": "(EtCp)*, 2 in the cell, or 1.1 a nm²", "abbreviations": {"EtCp": "ethylcyclopentadienyl, C7H9", "cod": "1,5-cyclooctadiene, C8H12"}, "face": "Rh(211)", "about": "Part of a network of reactions for the thermal atomic layer deposition of Rh on itself. The slab was cut from the crystal at rev-vdW-DF2's lattice (a = 3.811 Å), and is 8.4 Å thick, with its lowest 50% of atoms held. It has (111) terraces three atoms wide, between (100) steps. In rev-vdW-DF2's tests of this slab with Cl, CO and an adatom, a finer k-mesh than the energies' moved an energy of adsorption by up to 0.02 eV (1.3%), a wider cell (where the site was the same) by 0.006 eV (0.4%), and more held layers by 0.03 eV (1.7%), where the percentages are of those energies' mean size. The clean slab has no moment in rev-vdW-DF2, but r²SCAN+rVV10 has a magnetic state that is 2 meV an atom lower, which isn't used.", "method": "Plane-wave PAW DFT in our DFT code. rev-vdW-DF2 made the structures and vibrations, from starts that learned potentials proposed, and r²SCAN+rVV10, optB88-vdW and RPBE are single points on those structures. optB88-vdW is close kin to rev-vdW-DF2, so their agreement shows little. RPBE has no dispersion, so it binds large fragments too weakly, to the slab and to each other. A star marks what is adsorbed. Energies are electronic, with no zero-point energy unless they say so. PET-MAD ran with D3 dispersion. The slab is Rh120, with its lowest 60 atoms held, in a cell of 1.78 nm² by 27.5 Å, with a dipole correction. Its k-mesh is 2×2 shifted for structures and 2×2 shifted for energies, which are extrapolated from a Gaussian smearing of 0.2 eV. Each energy had a search for lower electronic states. rev-vdW-DF2's also tested for a magnet, and the other methods have spin only where it found one. In a bond or a structure the slab's atoms are marked (s) and the layer's (l), and z is from the slab's highest atom under the layer alone. Atoms count as bonded within 1.22 times the sum of their covalent radii plus 0.1 Å, and hollows of different stacking aren't told apart. Wavenumbers are with the slab held still, so by the reduced mass the stretch of a bond to one of its atoms is too low, by up to about half where that atom is much the lighter. The layer is held still too, so the stretch of a heavy atom's bond to one of its light atoms can be several times too low. The layer's copies are spectators, and whatever the equation names is added to them. Every structure has that same count, which stay whole on the slab but are arranged anew, and its energy is taken against the layer alone, as its own search arranged it, which needn't be the lowest way. What is added can squeeze the spectators into the rest of a small cell, which can cost more than on a wide face at this coverage. Only a metal atom that is added, bare or in a complex, may bond to spectators, and not if one of its ligands is their like. Any other bond to one counts as another species, and so as another step. Whether such a layer would form, or last at a process's temperature, isn't tested here. Each reactant and product is at its lowest found, in a cell of its own with the whole layer. But Rh(EtCp)(cod)* was sought by landing the free molecule, so a lower form may lie behind a barrier. A path may pass through such a form, and the values still count from the given one.", "the_layer_alone_in_rev-vdW-DF2": {"copies_by_their_bonds": {"C to 1 Rh (×5)": 2}}, "search": "The learned potential PET-MAD began 18 scans and 40 guesses with the bonds half made, tried tops in 64 further arrangements of the spectators, and refined the lowest. DFT tried 2 of its lowest paths, and a lower one may exist. Moves between sites, of the spectators too, are taken to be faster than the step.", "known_errors": ["Against 15 barriers of small molecules on Ru, Rh, Ir and NiAl, derived from measurements (three are those of functionals that match molecular beams, one of them RPBE), the mean absolute error was 0.41 eV (46% of the mean size) in rev-vdW-DF2, 0.50 (55%) in r²SCAN+rVV10, 0.35 (39%) in optB88-vdW and 0.16 (18%) in RPBE. On average rev-vdW-DF2 put the 7 from the gas 0.56 eV (77%) too low, the 5 splittings on the surface 0.29 eV (31%) too low and the 3 recombinations 0.28 eV (22%) too high. In rev-vdW-DF2, 29 differences between them of over 0.2 eV (0.87 on average) were 58% off, and 86% had the right sign. So rev-vdW-DF2 missed our pass mark (0.2 eV and 25%, with differences under 50% off and 85% right in sign). RPBE met it. Trends between faces are barely tested. No measured case had a halogen, a precursor or a large ligand, or was on Mo or a silicide.", "In all 26 whole reactions that were checked against tabulated enthalpies (of metal halides, carbonyls and RuO₄), all four methods put the way from the gaseous precursor to the film too far uphill, by a mean 1.6 to 1.9 eV a molecule (47% to 57% of the mean size). Their spread doesn't show this error, and how it's shared among the steps is unknown.", "That check is of clean faces. Among spectators only two values were checked, water's binding among O on Ru and CO's barrier to burning among O on Rh (with 0.44 of a layer, against the measured 0.5), and the mean absolute error was 0.18 eV (20% of the mean size) in rev-vdW-DF2, 0.33 (37%) in r²SCAN+rVV10, 0.18 (21%) in optB88-vdW and 0.27 (30%) in RPBE. These are too few for a pass.", "A lower arrangement may exist. A fragment that is no step's reactant has seldom had such a start.", "Of 161 random states and tops on covered faces, a search twice as long from another seed found one lower by over 0.1 eV for 29 (18%), by 1.12 eV at most, and only a higher one for 25. It found one for 1 of the 2 that had none.", "In 14 random cases with no spin in the narrower cells, VASP's r²SCAN+rVV10 gave the saddles' heights over their two ends within 0.008 eV of this program's on average (1.0% of their mean size), and 0.04 eV at worst."], "outcome": "The top is a saddle that was converged on DFT's forces, with a negative curvature along its mode. DFT relaxations from its two sides gave the structures before and after it. Those could stop at 0.05 eV/Å, so either may be a shelf and no true minimum.", "top_above_the_reactants_eV": {"covered": {"rev-vdW-DF2": 0.67, "r²SCAN+rVV10": 0.47, "optB88-vdW": 0.93, "RPBE": 2.0, "range": "1.53 eV, 150% of their mean size (0.46 eV without RPBE)"}, "clean": {"rev-vdW-DF2": 0.51, "r²SCAN+rVV10": 0.46, "optB88-vdW": 0.58, "RPBE": 0.72}}, "top_above_the_free_molecule_eV": {"covered": {"rev-vdW-DF2": -1.97, "r²SCAN+rVV10": -2.65, "optB88-vdW": -1.88, "RPBE": 2.48, "range": "5.13 eV, 229% of their mean size (0.77 eV without RPBE)", "signs": "differ, but only by RPBE's"}, "clean": {"rev-vdW-DF2": -2.74, "r²SCAN+rVV10": -3.43, "optB88-vdW": -2.58, "RPBE": 1.03}}, "rise_of_the_top_from_the_clean_face_eV": {"rev-vdW-DF2": 0.77, "r²SCAN+rVV10": 0.78, "optB88-vdW": 0.71, "RPBE": 1.45, "range": "0.74 eV, 80% of their mean size (0.07 eV without RPBE)", "signs": "agree"}, "entrance": "PET-MAD pressed the molecule through the layer onto the slab and lifted it off in several ways, and DFT relaxed only the highest point of the lowest one or two, with the height of its centre held and springs that keep its bonds from stretching far, which can raise it. A point whose layer then moved by over 0.8 Å is passed over, so the easiest way in may be lower. It lay 5.3 Å from the slab, and at -0.18 eV against the free molecule in rev-vdW-DF2. So no clear barrier over the gas was seen, but the potential may hide one further in. The layer moved by up to 0.4 Å in that relaxation, so a point further in may lie higher.", "rates": {"about": "By transition-state theory, at kT/h over the highest in free energy of the top and the two sides, with no tunnelling, diffusion or count of equivalent paths. Where two fragments meet, a constant is per site, and is to be multiplied by both coverages. The adsorbate's atoms vibrate harmonically on a rigid slab, with imaginary modes and those under 50 cm⁻¹ raised to that, which understates the entropy of what is loosely bound. They leave out the layer's own vibrations and the entropy of its arrangements. The products apart have no energy here, so no rise to them is counted.", "°C": [200, 300, 400], "forward": {"rev-vdW-DF2_zero_point_change_to_the_top_eV": -0.2, "rev-vdW-DF2_prefactor_over_the_top_at_300_°C_per_s": "4.4e+11", "log10_rate_constant_per_s": {"rev-vdW-DF2": [6.6, 7.5, 8.2], "r²SCAN+rVV10": [8.7, 9.3, 9.7], "optB88-vdW": [3.8, 5.2, 6.2], "RPBE": [-7.6, -4.2, -1.8], "range": [16.3, 13.5, 11.5], "range_without_RPBE": [4.9, 4.1, 3.5]}}, "from_the_gas": {"about": "Of an ideal gas that is trapped at every collision, and then either leaves or takes this step, on 15 sites a nm². It assumes a free way to where the path begins, which may be a ready hole in the layer, so the real chance may be orders of magnitude lower.", "collisions_per_site_and_s_at_10_Pa": [4600.0, 4200.0, 3900.0], "log10_chance_per_collision_if_the_way_in_is_free": {"rev-vdW-DF2": [0.0, 0.0, 0.0], "r²SCAN+rVV10": [0.0, 0.0, 0.0], "optB88-vdW": [0.0, 0.0, 0.0], "RPBE": [-31.1, -26.8, -23.8], "range": [31.1, 26.8, 23.8], "range_without_RPBE": [0.0, 0.0, 0.0]}}}, "in_rev-vdW-DF2": {"apart": {"Rh(EtCp)(cod)*": "Rh to 3 Rh; C to 1 Rh (×4)"}, "along_the_path": {"before": {"eV_against_the_top_on_the_structures_mesh": -0.55, "parting_C6–H7_Å": 1.12, "bonded": "Rh to 5 Rh; C to 1 Rh (×5)"}, "top": {"eV_against_the_top_on_the_structures_mesh": 0.0, "parting_C6–H7_Å": 1.56, "bonded": "Rh to 5 Rh; C to 1 Rh (×6); H to 2 Rh"}, "after": {"eV_against_the_top_on_the_structures_mesh": -0.37, "parting_C6–H7_Å": 2.34, "bonded": "Rh to 5 Rh; C to 1 Rh (×6); H to 3 Rh"}}, "at_the_top": {"bonds_to_the_slab_Å": {"Rh1–Rh(s)": [2.67, 2.7, 2.72, 2.77, 2.83], "C6–Rh(s)": [2.28], "H7–Rh(s)": [1.76, 1.91], "C9–Rh(s)": [2.07], "C10–Rh(s)": [2.21], "C12–Rh(s)": [2.12], "C16–Rh(s)": [2.22], "C28–Rh(s)": [2.12]}, "own_bonds_Å": {"C2–C6": 1.52, "C6–C9": 1.45, "C9–C10": 1.48, "C10–C12": 1.49, "Rh1–C14": 2.16, "C12–C14": 1.5, "C9–C16": 1.46, "C14–C16": 1.48, "Rh1–C18": 2.2, "Rh1–C20": 2.2, "C18–C20": 1.4, "C20–C22": 1.51, "C22–C25": 1.54, "C25–C28": 1.51, "Rh1–C30": 2.25, "C28–C30": 1.47, "C30–C32": 1.53, "C18–C35": 1.51, "C32–C35": 1.54}, "bader_charge_e": -0.34, "bader_charges_e": {"Rh1": 0.27, "C2": 0.02, "C6": -0.06, "C9": -0.07, "C10": -0.1, "C12": -0.09, "C14": -0.08, "C16": -0.08, "C18": -0.08, "C20": -0.09, "C22": 0.03, "C25": 0.03, "C28": -0.09, "C30": -0.09, "C32": 0.05, "C35": 0.04}, "work_function_eV": {"the_layer_alone": 4.28, "with_it": 3.67}, "wavenumbers_cm-1": "786i 77 80 88 103 124 127 138 145 179 187 203 214 216 224 251 263 277 298 310 336 344 361 384 412 453 463 507 560 577 582 621 658 669 700 733 744 748 758 772 810 815 819 841 855 861 884 913 923 940 952 956 957 970 987 991 1006 1034 1039 1041 1062 1083 1115 1136 1155 1166 1173 1192 1206 1208 1211 1247 1257 1264 1286 1293 1307 1315 1322 1331 1350 1354 1359 1395 1397 1416 1425 1428 1431 1447 1464 2737 2800 2831 2864 2885 2890 2897 2913 2925 2939 2952 2952 2953 2956 2973 2990 2995 3004 3031 3063", "to_the_nearest_spectators_Å": ["H21–H(l) 2.10", "H19–H(l) 2.24"], "structure_Å": "Rh1 0.00 0.00 0.94; C2 -2.35 5.85 2.63; H3 -3.25 6.39 2.94; H4 -1.81 6.47 1.89; H5 -1.69 5.75 3.52; C6 -2.67 4.47 2.10; H7 -3.78 4.87 1.08; H8 -3.31 3.88 2.77; C9 -1.61 3.68 1.48; C10 -0.34 4.19 0.92; H11 -0.09 5.24 1.15; C12 0.70 3.17 1.21; H13 1.57 3.52 1.78; C14 0.00 1.98 1.81; H15 0.40 1.74 2.81; C16 -1.45 2.26 1.77; H17 -2.08 1.87 2.57; C18 1.29 -0.54 2.64; H19 2.17 0.10 2.50; C20 1.16 -1.65 1.81; H21 2.00 -1.78 1.08; C22 0.55 -2.98 2.16; H23 0.63 -3.61 1.25; H24 1.22 -3.46 2.91; C25 -0.90 -3.05 2.68; H26 -1.29 -4.06 2.45; H27 -0.91 -2.98 3.79; C28 -1.82 -2.00 2.12; H29 -2.88 -2.26 2.24; C30 -1.51 -0.61 2.49; H31 -2.42 -0.01 2.35; C32 -0.91 -0.28 3.86; H33 -1.46 -0.85 4.64; H34 -1.12 0.78 4.08; C35 0.61 -0.51 3.99; H36 1.05 0.27 4.63; H37 0.81 -1.47 4.50; Rh(s) -0.18 1.44 -1.42; Rh(s) 0.34 -1.19 -1.46; Rh(s) 2.22 0.58 -0.71; Rh(s) -2.33 1.12 0.07; Rh(s) -1.85 -1.69 0.02; Rh(s) -3.05 3.70 -0.01; Rh(s) -3.58 6.38 -0.08; Rh(s) -0.72 4.13 -1.25; Rh(s) 1.69 3.18 -0.67; H(l) 3.59 -2.54 2.22; H(l) 3.00 2.11 3.02"}}, "notes": ["In RPBE the reactant lies above the free molecule at this structure, so barriers and rates from that state mean little there."], "doubts": ["Some of these results are doubtful; see the notes after them."], "notes_on_the_results": {"doubts": ["Rh(EtCp)(cod)* has a ring that lies on the surface, and holds its Rh by only one carbon, so it's well on the way to splitting.", "Rh(EtCp)(cod)* on the clean face has a ring that lies on the slab, and holds its Rh by only one carbon, so it's well on the way to splitting.", "In rev-vdW-DF2 1 of 5 starts of Rh(EtCp)(cod)* on the clean face didn't stay as they were. The lowest of those became Rh(cod)* + (EtCp)*, 1.08 eV below the given state, which may be short-lived."]}, "run_times": ["a search for a fragment's layers with the learned potential PET-MAD (280 atoms): 9,642 s on 16 vCPUs (AMD EPYC).", "anneals by molecular dynamics, and relaxations with a learned potential, and not DFT (152 atoms): 129 s on one shared H100.", "relaxations with a learned potential, and not DFT (152 atoms): 2 s on one shared H100.", "rev-vdW-DF2 relaxation of a slab in our DFT code, 4 runs (152 atoms): 391 to 1,142 s each on 16 vCPUs (AMD EPYC).", "rev-vdW-DF2 single point on a slab in our DFT code, with a search for lower electronic states, 4 runs (152 to 189 atoms): 90 to 1,671 s each on 16 vCPUs (AMD EPYC, Intel Xeon).", "a search for a fragment's poses with the learned potential PET-MAD (157 atoms): 3,440 s on 16 vCPUs (AMD EPYC).", "a search for a step's saddles with the learned potential PET-MAD, 2 runs (157 to 189 atoms): 2,643 to 2,770 s each on 16 vCPUs (AMD EPYC, Intel Xeon).", "a search for a fragment's poses among spectators with the learned potential PET-MAD (189 atoms): 3,659 s on 16 vCPUs (Intel Xeon).", "rev-vdW-DF2 search for a saddle and its ends in our DFT code, with the learned potential PET-MAD choosing the steps (189 atoms): 2,494 s on 16 vCPUs (AMD EPYC).", "r²SCAN+rVV10 single point on a slab in our DFT code, with a search for lower electronic states, 2 runs (152 to 189 atoms): 420 to 593 s each on 16 vCPUs (AMD EPYC, Intel Xeon).", "optB88-vdW single point on a slab in our DFT code, with a search for lower electronic states, 2 runs (152 to 189 atoms): 181 to 258 s each on 16 vCPUs (AMD EPYC, Intel Xeon).", "RPBE single point on a slab in our DFT code, with a search for lower electronic states, 2 runs (152 to 189 atoms): 104 to 123 s each on 16 vCPUs (AMD EPYC).", "rev-vdW-DF2 force constants of an adsorbate by finite differences in our DFT code, 7 runs (189 atoms): 1,612 to 3,810 s each on 16 vCPUs (AMD EPYC, Intel Xeon)."]}